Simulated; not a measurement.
{"formula": "RbCoF3", "space_group": "Pm-3m", "property": "the optical frequencies, with the atoms that move in each", "method": {"name": "lattice dynamics at Γ, starting from the crystal as relaxed in r²SCAN", "program": "our DFT code", "run_in": "r²SCAN", "as_run": ["Our DFT code calculated the vibrations at Γ from displacements in r²SCAN, for the relaxed crystal, in its magnetic order and averaged over that order's domains."], "in_general": "The harmonic frequencies at the zone centre of the primitive cell are calculated in the ground state's own method and magnetic order, for a metal or an insulator. They leave out the longitudinal shift, anharmonicity and the rest of the zone, so they can't show that a crystal is stable. Against 15 or more crystals' measurements, r²SCAN's and HSE06's highest frequency was typically 2 or 3% off, more if soft. Our DFT code gives the force constants, or VASP the forces on displaced atoms, from which our own scripts take them. The scripts impose the crystal's symmetry and the acoustic sum rule, and find the modes."}, "notes": ["Our DFT code calculated the vibrations at Γ from displacements in r²SCAN, for the relaxed crystal, in its magnetic order and averaged over that order's domains."], "values": {"lowest_optical_vibration_at_Γ_in_cm⁻¹": 127, "highest_vibration_at_Γ_without_the_longitudinal_shift_in_cm⁻¹": 384}, "structure": {"cell": {"a": 4.111}, "sites": [["Rb", "1a", 0, 0, 0], ["Co", "1b", 0.5, 0.5, 0.5], ["F", "3c", 0, 0.5, 0.5]], "relaxed_in": "r²SCAN", "starting_structure": "a calculated one from the Materials Cloud three-dimensional crystals database, as copied in the data set Massive Atomic Diversity"}, "notes_on_the_results": {"notes": ["Optical vibrations at Γ in cm⁻¹, each with the element that has the largest share of its kinetic energy: 127 (×3, 56% Rb), 198 (×3, 100% F), 230 (×3, 71% F), 384 (×3, 86% F). In a polar crystal these are the transverse frequencies.", "Each element's frequency in cm⁻¹, if one of its atoms moved in every primitive cell, all in step, with the other atoms held, as a root mean square over sites and directions: Rb 99, Co 199 and F 262. The root mean square of all the frequencies at Γ, with the three acoustic ones as zero, is 226 cm⁻¹."]}, "run_times": {"this_calculation": ["Our DFT code, r²SCAN finite-difference Γ-point phonons with their ground state (10 atoms, 5×5×5 k-mesh, spin-polarised): 2.4 min on 16 vCPUs (AMD EPYC)."]}}